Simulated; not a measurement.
{"formula": "Rb3NdTm2Se6", "space_group": "C2/m", "property": "effective masses", "method": {"name": "r²SCAN+rVV10 without spin–orbit coupling or phonons, as the bare bands' conductivity masses, averaged over each edge's carriers at 300 K", "program": "Our DFT code and BoltzTraP2 26.3.1", "known_error": "We have no test with 4f electrons in the core, and in our tests against HSE06 with spin–orbit coupling, r²SCAN's mean masses were 8% off for the electrons of 12 semiconductors and 13% off for the holes of nine, which were mostly too light."}, "notes": ["A carrier's mass is the harmonic mean over directions.", "The distance to the next band is the least at one k-point, among the states within 0.1 eV of the edge.", "Real 4f levels, which are left out, can lie within the gap, and then take the place of a band edge.", "Coordinates of k are in the reciprocal axes of the conventional cell.", "The remaining notes are on the crystal's structure and ground state.", "Nd and Tm are calculated as trivalent, with their 4f electrons held in the core, so those moments and levels are left out. Their PAW files are pslibrary's, regenerated with an added f projector that was set by agreement with VASP.", "Tm's empty 4f level may really lie below the conduction band, and narrow the gap.", "The gap in r²SCAN+rVV10 is usually too narrow, unless a real 4f level lies inside it."], "values": {"electron_mass_mₑ": 0.52, "electron_masses_by_direction_mₑ": {"along b": 0.47, "along a": 0.47, "normal to the ab plane": 0.69}, "electron_density_of_states_mass_mₑ": 1.3, "effective_density_of_conduction_states_at_300_K_per_cm3": 3.9e+19, "conduction_bottom_at": "zone-boundary point k = (0, 1, 0)", "distance_to_the_next_conduction_band_eV": 0.31, "hole_mass_mₑ": 0.73, "hole_masses_by_direction_mₑ": {"along a": 0.52, "along b": 0.53, "normal to the ab plane": 3.5}, "hole_density_of_states_mass_mₑ": 1.4, "effective_density_of_valence_states_at_300_K_per_cm3": 4.1e+19, "valence_top_at": "Γ", "distance_to_the_next_valence_band_eV": 0.0}, "structure": {"cell": {"a": 7.278, "b": 12.607, "c": 8.261, "beta": 107.1}, "sites": [["Rb", "2a", 0, 0, 0], ["Rb", "4g", 0, 0.3363, 0], ["Nd", "2d", 0, 0.5, 0.5], ["Tm", "4h", 0, 0.167, 0.5], ["Se", "4i", 0.2206, 0, 0.6967], ["Se", "8j", 0.2385, 0.3275, 0.6979]], "relaxed_in": "r²SCAN+rVV10", "starting_structure": "a calculated one from the Alexandria database"}, "ground_state": {"method": "r²SCAN+rVV10", "program": "our DFT code", "energy_above_hull_meV_per_atom": 5, "magnetic_order_without_4f_moments": "none"}, "notes_on_the_results": {"notes": ["Two bands meet at the valence top, to within 5 meV."]}, "run_times": {"this_property": ["Our DFT code, r²SCAN+rVV10 single point with band energies, 6 runs (12 atoms, 30 k-points): from 10 s (bands at 55 k-points) to 34 s (bands at 320 k-points) on 16 vCPUs (Intel Xeon), summing to 2.2 min.", "BoltzTraP2, band interpolation and Boltzmann transport (12 atoms, 6 bands, 671 irreducible k-points): 44 s on 4 vCPUs (AMD EPYC).", "Together these used 38 vCPU-minutes."]}}